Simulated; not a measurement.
{"formula": "Ta2Sb2S7", "space_group": "Imm2", "property": "effective masses", "method": {"name": "r²SCAN+rVV10 without spin–orbit coupling or phonons, as the bare bands' conductivity masses, averaged over each edge's carriers at 300 K", "program": "The DFT code and BoltzTraP2 26.3.1"}, "notes": ["A carrier's mass is the harmonic mean over directions.", "The distance to the next band is the least at one k-point, among the states within 0.1 eV of the edge.", "Spin–orbit coupling on its heavy atoms can change the masses markedly.", "Coordinates of k are in the reciprocal axes of the conventional cell."], "caution": "Some of these results are doubtful; see the notes after them.", "structure": {"cell": {"a": 3.467, "b": 13.276, "c": 12.176}, "sites": [["Ta", "2a", 0, 0, 0], ["Ta", "2b", 0, 0.5, 0.2583], ["Sb", "4d", 0, 0.2009, 0.5314], ["S", "2a", 0, 0, 0.6011], ["S", "4d", 0, 0.1147, 0.8477], ["S", "4d", 0, 0.3072, 0.1767], ["S", "4d", 0, 0.3909, 0.5844]], "relaxed_in": "r²SCAN+rVV10", "starting_structure": "a calculated one from the Alexandria database"}, "values": {"electron_mass_mₑ": 0.64, "electron_masses_by_direction_mₑ": {"along b": 0.47, "along c": 0.55, "along a": 1.4}, "electron_density_of_states_mass_mₑ": 0.69, "effective_density_of_conduction_states_at_300_K_per_cm3": 1.4e+19, "conduction_bottom_at": "zone-boundary point k = (0, 1, 0)", "distance_to_the_next_conduction_band_eV": 0.94, "hole_mass_mₑ": 1.8, "hole_masses_by_direction_mₑ": {"along a": 0.86, "along b": 3.8, "along c": 4.0}, "hole_density_of_states_mass_mₑ": 3.1, "effective_density_of_valence_states_at_300_K_per_cm3": 1.4e+20, "valence_top_at": "near k = (0.27, 0, 0)", "distance_to_the_next_valence_band_eV": 1.05}, "ground_state": {"method": "r²SCAN+rVV10", "program": "dft", "energy_above_hull_meV_per_atom": 108, "magnetic_order": "none"}, "notes_on_the_results": {"notes": ["The gap of these bands, 0.37 eV, is well under HSE06's with spin–orbit coupling, 0.63, so their edges may be other states than the real ones, or have other shapes.", "The remaining notes are on the crystal's structure and ground state.", "In r²SCAN+rVV10, a gap as narrow as this crystal's is often half the real one, or less."], "on_the_method": {"known_error": "These bands' gap is far from HSE06's, which our tests don't cover, and a light band's mass can then be off by a factor of two or more."}}, "run_times": {"this_property": ["r²SCAN+rVV10 single point with band energies, 5 runs (11 atoms, 81 k-points): from 8 s (bands at 44 k-points) to 21 s (bands at 320 k-points) on 16 vCPUs (AMD EPYC), summing to 82 s.", "r²SCAN+rVV10 single point with band energies (11 atoms, 81 k-points, bands at 1 k-point): 12 s on 4 vCPUs (AMD EPYC).", "BoltzTraP2, band interpolation and Boltzmann transport (11 atoms, 3 bands, 507 irreducible k-points): 3 s on 4 vCPUs (AMD EPYC).", "Together these used 23 vCPU-minutes."]}}